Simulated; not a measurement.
{"formula": "SrGe2P2", "space_group": "P4_2mc", "property": "point defect", "of": {"defect": "Ge vacancy", "site": ["Ge", "4e", 0.3301, 0.5, 0.3674]}, "method": {"name": "r²SCAN supercell at one k-point, searched from several starting structures in PBEsol, corrected for its size, and set against HSE06's band edges", "program": "VASP 6.6.1, with our DFT code for the band edges and the permittivity, and pydefect 0.10.1 for the correction"}, "caution": "Some of these results are doubtful; see the notes after them.", "values": {"host_band_gap_eV": 1.12, "stable_charges": [2, 1, 0, -4], "further_charges_may_be_stable": true, "transition_levels": [{"charges": "+2/+1", "above_valence_band_eV": 0.03, "below_conduction_band_eV": 1.1}, {"charges": "+1/0", "above_valence_band_eV": 0.18, "below_conduction_band_eV": 0.94}, {"charges": "0/-4", "above_valence_band_eV": 1.09, "below_conduction_band_eV": 0.03}], "formation_energy_with_fermi_level_at_valence_band_top_eV": {"+2": 1.07, "+1": 1.1, "0": 1.27, "-2": 3.82, "-3": 4.73, "-4": 5.63}, "formation_energy_with_fermi_level_in_mid_gap_eV": 1.27, "growth_for_these_energies": {"favours_the_defect": "most", "chemical_potentials_from_elements_at_0_K_eV": {"Ge": 0.0}, "in_equilibrium_with": ["the phases into which the crystal would decompose, in its place", "elemental Ge"]}, "unpaired_electrons": {"+2": 0, "+1": 1, "0": 0, "-4": 0}, "capture_of_a_carrier": {"charge_before": -4, "captures": "hole", "zero_phonon_line_eV": 0.9, "relaxation_energy_eV": 0.23, "mean_phonon_energy_meV": 23, "huang_rhys_factor": 10.2, "classical_barrier_to_nonradiative_capture_eV": 0.48, "emission_peak_if_radiative_eV": 0.67, "emission_width_at_300_K_eV": 0.27}}, "structure": {"cell": {"a": 7.532, "c": 8.321}, "sites": [["Sr", "2a", 0, 0, 0], ["Sr", "2c", 0, 0.5, 0.0297], ["Ge", "4e", 0.1655, 0.5, 0.6195], ["Ge", "4e", 0.3301, 0.5, 0.3674], ["P", "8f", 0.2302, 0.2433, 0.7603]], "relaxed_in": "r²SCAN", "starting_structure": "a guess, made by putting other elements into another crystal's structure, and relaxing or resizing it with learned potentials"}, "ground_state": {"method": "r²SCAN", "program": "our DFT code", "energy_above_hull_meV_per_atom": 21, "magnetic_order": "none"}, "notes_on_the_results": {"notes": ["Charges from +2 to −4 were calculated, in a supercell of 60 atoms whose images lie 10.7 Å apart. There, at one mean-value k-point, away from Γ, VASP relaxed 47 defect structures with PBEsol, and then, with r²SCAN, the best at each charge that the defect held. A relaxation stops, often at its first step in the second functional, once it is predicted to gain under 4 meV more in the first or 8 meV in the second, and that gain is counted. One that runs out of steps may have up to 50 meV left. The size correction (after Kumagai and Oba) uses a static permittivity of 17 to 21 by axis. Of two sites it is on the one that is lowest at a charge of −2, by 0.05 eV in PBEsol. Its other charges were started only there, and on another site its levels may differ.", "Aligned by the mean electrostatic potential, HSE06's valence-band top lies 0.23 eV below r²SCAN's, and its conduction-band bottom 0.14 eV above r²SCAN's, whose gap is 0.75 eV with the supercell's settings. Unless it is said below, a deep level stays put while those edges move, so its depth changes by that edge's shift.", "The level (0/−4) is where those two charges cross, but the charge −1 may be stable between them, since its hole might trap itself in so polar a crystal, and no distortion that would trap it was calculated. The charge of 0 may not be stable at all, since the state at a charge of −1 may lie lower.", "At a charge of 0, one Ge atom nearby moves 2.3 Å, into the empty site (so that the vacancy is then on that atom's site), and then has 3 P at 2.32 to 2.40 Å and 1 Ge at 2.60 Å, and 7 atoms have between them formed 1 P–P bond of 2.17 Å, 3 Ge–P bonds of 2.32 to 2.39 Å and 1 Ge–Ge bond of 2.60 Å. At a charge of −4, its 2 nearest P (at first 2.31 Å away) move about 0.1 Å outwards, and its 2 nearest Ge (at first 2.44 to 2.56 Å away) move by 0.3 to 0.6 Å inwards. At a charge of +1, with one unpaired electron and 33% of the atoms' spin on one Ge, one Ge atom nearby moves 2.3 Å, into the empty site (so that the vacancy is then on that atom's site), and then has 3 P at 2.32 to 2.40 Å and 1 Ge at 2.58 Å, and 7 atoms have between them formed 1 P–P bond of 2.16 Å, 3 Ge–P bonds of 2.32 to 2.43 Å and 1 Ge–Ge bond of 2.58 Å. At a charge of +2, one Ge atom nearby moves 2.3 Å, into the empty site (so that the vacancy is then on that atom's site), and then has 3 P at 2.32 to 2.41 Å and 1 Ge at 2.55 Å, and 7 atoms have between them formed 1 P–P bond of 2.15 Å, 3 Ge–P bonds of 2.32 to 2.51 Å and 1 Ge–Ge bond of 2.55 Å.", "At a charge of −2 it or the atoms near it can rearrange, but the best such structure that was found misses being stable by 0.37 eV where it comes nearest: its 2 nearest P (at first 2.31 Å away) move by up to 0.2 Å outwards and 0.3 Å inwards, and its 2 nearest Ge (at first 2.44 to 2.56 Å away) move by 0.2 to 0.5 Å inwards, and one Ge and one P have formed a bond of 2.51 Å.", "These energies put the crystal 21 meV per atom above its competing phases of other formulas, which is within the functional's error, so it is taken as level with them, which narrows the chemical potentials' range or fixes them.", "At a charge of −4 the defect can capture a hole from the valence-band top, which frees 0.90 eV. The atoms then move, by 4.1 amu^½ Å in mass-weighted distance, and give 0.23 eV to phonons, so the emission peaks at 0.67 eV. Of that relaxation, 0.06 eV is the correction for the cell's size, mostly for the ions' polarisation beyond it. The motion and its forces are only those within the cell. By the forces that set off that motion, the phonons' mean energy is 23 meV, and so the Huang–Rhys factor is 10. That makes the band 0.17 eV wide at half its height in the cold, and 0.27 eV at 300 K. The two states' parabolas cross 0.48 eV up, which is the classical barrier to capture without light. Any error in HSE06's gap passes into these energies. This capture is at the level (−3/−4), 0.90 eV above the valence-band top and 0.22 eV below the conduction-band bottom. That isn't among the levels above, since the state at a charge of −3 misses being stable by 0.19 eV where it comes nearest. In that state, with one unpaired electron and 67% of the atoms' spin on one Ge and two P, its 2 nearest P (at first 2.31 Å away) move about 0.05 Å outwards, and its 2 nearest Ge (at first 2.44 to 2.56 Å away) move by 0.2 to 0.6 Å inwards. Stiff modes rule the phonons' mean energy, so the Huang–Rhys factor is a lower bound. In our tests in GaN, this method's emission peaks were 0.15 to 0.9 eV too low.", "At the higher charges, the vacancy's holes can bond the anions around it in many ways. So further starting structures brought those anions together, or moved one towards the empty site. The most promising new structures, if any, were also relaxed in r²SCAN, and count where it finds them clearly lower. A still lower one isn't ruled out. That near the valence-band top, and at so high a charge, (+2/+1) may not lie in the gap at all, given the error of the correction for the cell's size.", "These further numbers aren't settled. A state at a charge of −1 isn't counted, since a carrier might trap itself more deeply. If it is counted, then by r²SCAN's own states, at +2, +1, 0, −1, −2, −3 and −4, the metastable (−1/−2) lies 0.38 eV above the valence-band top, and (0/−4) lies 0.03 eV below the conduction-band bottom.", "The size correction reaches 1.8 eV, so the energy at a charge of −4 is less sure. The level (+2/+1) lies inside r²SCAN's own valence band, and would leave the gap if it moved with that edge to HSE06's. The level (+1/0) lies inside r²SCAN's own valence band, and would leave the gap if it moved with that edge to HSE06's. The level (0/−4) lies inside r²SCAN's own conduction band, and would leave the gap if it moved with that edge to HSE06's. The level (0/−4) lies so near the conduction-band bottom that the charge −4 may not be stable. The charge +1 is stable by only 0.08 eV, which is within this method's error, so it may not be stable at all. At a charge of 0, +1 and +2 the vacancy has moved from the site that is named to a neighbouring one, which may be of another kind. Only the nearest neighbours are listed, so longer bonds may be left out.", "The remaining notes are on the crystal's structure and ground state.", "At its size, the gap in r²SCAN is typically 20 to 40% too narrow, by our tests, and can be under half the real one."], "on_the_method": {"known_error": "This sort of defect wasn't checked systematically, but donors' levels deeper than 0.1 eV were 0.4 eV from measured ones on average, and anion vacancies' 0.6 eV; formation energies were 0.5 eV off for Schottky and Frenkel pairs, nearly all in halides, and a like calculation of neutral oxygen vacancies was 0.8 eV off."}}, "run_times": {"this_property": ["Our DFT code, r²SCAN single point (20 atoms, 3×3×3 k-mesh): 15 s on 4 vCPUs (AMD EPYC).", "Our DFT code, HSE06 single point with band energies (20 atoms, 32 k-points, bands at 2 k-points): 2.7 min on 16 vCPUs (AMD EPYC).", "Our DFT code, r²SCAN single point with band energies (20 atoms, 54 k-points, bands at 4 k-points): 21 s on 4 vCPUs (AMD EPYC).", "Our DFT code, r²SCAN DFPT Γ-point phonons, permittivity and Born charges with their ground state (20 atoms, 48 k-points, 6×6×6 k-mesh for the density and further k-points of its own for the field's response): 3.0 min on 16 vCPUs (Intel Xeon).", "pydefect, finite-size charge corrections, 56 runs: 2 to 4 s each on 4 vCPUs (AMD EPYC), summing to 2.4 min.", "Its runs, timed or not, include those on the perfect crystal, and any on an element, but not those behind its hull of competing phases."]}}